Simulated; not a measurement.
{"formula": "Zn9In3Ga2", "space_group": "Immm", "property": "Bader charges", "method": {"name": "r²SCAN, with Bader's analysis of the density", "program": "our DFT code", "known_error": "In our tests on over 100 crystals, our DFT code's and VASP's mean charges of an element differed by 0.01 e in the median, and by about 0.3 e at most, in perchlorates, where our DFT code's match a calculation with all the electrons."}, "notes": ["Sites are numbered by element in the order of the structure's list, and are given only where an element's atoms differ by 0.05 e or more.", "A Bader charge is not an oxidation state: in a salt it's usually smaller, and in an alloy it also counts how the atoms share the space.", "Our own script averages the atoms' charges, and gives any maximum of the density on a bond between two like atoms of a non-metal or metalloid to those atoms.", "Electrons between the atoms, as in an electride, count as an atom's unless the density has a maximum there."], "structure": {"cell": {"a": 4.038, "b": 10.117, "c": 12.158}, "sites": [["Zn", "2a", 0, 0, 0], ["Zn", "8l", 0, 0.1262, 0.3554], ["Zn", "8l", 0, 0.2115, 0.1517], ["In", "2d", 0.5, 0, 0.5], ["In", "4j", 0.5, 0, 0.2089], ["Ga", "4h", 0, 0.3194, 0.5]], "relaxed_in": "r²SCAN", "starting_structure": "a calculated one from the Alexandria database"}, "values": {"mean_charges_e": {"Zn": -0.06, "In": 0.28, "Ga": -0.13}, "charges_of_unlike_sites_e": {"Zn1": -0.01, "Zn2": -0.15, "Zn3": 0.01}, "mean_basin_volumes_Å3": {"Zn": 16.4, "In": 21.7, "Ga": 18.0}}, "ground_state": {"method": "r²SCAN", "program": "our DFT code", "energy_above_hull_meV_per_atom": 98, "magnetic_order": "none"}, "run_times": {"this_property": ["Our DFT code, r²SCAN single point with Bader charges (14 atoms, 375 k-points): 22 s on 16 vCPUs (Intel Xeon)."]}}